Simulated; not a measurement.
{"material": "amorphous Zn₄₂Ge₂₅In₁₇Al₁₆ oxide", "family": "amorphous oxide semiconductors", "design": {"base": "Zn", "second": "Ge", "second_percent": 25, "third": "In", "third_percent": 17, "fourth": "Al", "fourth_percent": 16}, "nominal_atomic_percent": {"Al": 6.63, "Ge": 10.35, "In": 7.04, "O": 58.59, "Zn": 17.39}, "method": "One cell of this glass, which learned potentials quenched from the melt and DFT then relaxed. One cell's values scatter about the glass's. Springs kept the hot anions from pairing. So fast a quench leaves more disorder than a real glass has, and the composition may really crystallise or unmix. VASP then calculated the cells in r²SCAN+rVV10 at one k-point, without spin. A cell counts as relaxed if no force is over 0.15 eV/Å. A learned potential proposes how the ions follow a strain or a field, and directions in which it slides are pinned. That can leave one cell's modulus a fifth too high. The moduli are Voigt's averages, an upper bound. Neighbours are counted within 1.32 times the cation's usual distance to its three nearest anions, and their means are over the cations. The mean bond length averages each kind of bond's median. The formation energy is from the elements' crystals and molecules, whose runs had their own cutoff and k-meshes, with no correction. The electrons' responses are plain r²SCAN's. The spectrum is of independent electrons on a finer mesh, with the empty bands raised by HSE06's shift. Tauc's line is fitted where α is 30,000 to 200,000 per cm, and no gap is given where it ends well below the cells' lowest transitions. The index is at 633 nm, from ε∞ in a finite field, with that spectrum's dispersion.", "check_against_measurements": {"summary": "Against measurements on dense films and bulk glasses of oxides and oxynitrides, this method's mean error, and its root-mean-square error in a change, were: density 1% low and 5% (45 cases); Young's modulus 18% low and 21% (29 cases); index 1% high and 3% (34 cases); dielectric constant κ 3% low and 37% (76 cases); Tauc gap 13% low and 23% (31 cases, and 1 with no value). Over amorphous materials of all sorts, they were 1% high and 2% for 50 bond lengths, and 1% high and 13% for 53 coordination numbers. No formation energy or thermal conductivity was compared.", "properties": {"density": {"bar": "met", "least_change_taken_as_resolved": "12%"}, "Young's modulus": {"bar": "missed, with an error in a change of 21% (23% among films), against a bar of 11% and 64% for predicting no change", "least_change_taken_as_resolved": "26%"}, "refractive index": {"bar": "missed, with an error in a change of 4.1% among films, against a bar of 3.5% and 19% for predicting no change", "least_change_taken_as_resolved": "7%"}, "dielectric constant κ": {"bar": "missed, with an error in a change of 37% (45% among films), against a bar of 15% and 90% for predicting no change", "least_change_taken_as_resolved": "57%"}, "mean bond length": {"bar": "missed, with an error in a change of 2.7% among films, against a bar of 2% and 22% for predicting no change", "least_change_taken_as_resolved": "4%"}, "mean coordination number": {"bar": "missed, with an error in a change of 13% (15% among films), against a bar of 10% and 69% for predicting no change", "least_change_taken_as_resolved": "17%"}}}, "atoms_in_the_cell": {"Al": 7, "Ge": 10, "In": 7, "O": 58, "Zn": 17}, "density_g_per_cm3": 5.198, "youngs_modulus_gpa": 90.046, "mean_coordination": 4.732, "mean_bond_length_angstrom": 1.963, "formation_energy_ev_per_atom": -1.96, "static_dielectric_constant": 12.791, "refractive_index": 1.908, "bulk_modulus_gpa": 91.636, "shear_modulus_gpa": 33.694, "electronic_dielectric_constant": 3.519, "hse06_gap_between_levels_at_gamma_ev": 3.249, "failures": [], "structure_from_the_learned_potential": {"cubic_cell_side_angstrom": 10.655, "positions_angstrom": {"Al": [[5.398, 1.127, 4.987], [8.706, 7.11, 0.158], [2.725, 6.762, 3.239], [8.445, 9.995, 1.563], [8.636, 7.424, 8.186], [3.238, 2.175, 8.819], [2.477, 1.711, 4.562]], "Ge": [[6.418, 9.341, 7.254], [0.224, 5.42, 1.757], [5.492, 3.384, 0.105], [5.897, 0.274, 2.388], [8.29, 4.472, 6.951], [8.314, 1.641, 10.584], [1.258, 6.875, 6.058], [5.085, 3.864, 6.865], [1.466, 10.552, 9.784], [10.199, 9.26, 4.585]], "In": [[8.113, 3.966, 2.054], [5.563, 6.538, 9.133], [0.898, 3.68, 7.061], [3.13, 1.553, 1.146], [0.045, 1.659, 2.188], [0.888, 0.605, 6.654], [5.486, 6.638, 1.951]], "O": [[3.506, 3.196, 7.373], [0.944, 9.229, 3.488], [9.595, 2.696, 0.629], [9.798, 7.85, 9.426], [3.517, 8.12, 2.469], [9.26, 8.363, 1.392], [9.831, 0.109, 5.47], [9.492, 3.222, 6.942], [9.556, 5.351, 2.95], [1.123, 1.169, 0.329], [4.095, 2.324, 4.472], [3.679, 5.415, 2.598], [1.145, 6.757, 2.414], [9.963, 5.808, 0.33], [9.468, 0.049, 2.827], [9.239, 10.651, 0.068], [4.919, 7.958, 10.568], [0.45, 10.158, 8.412], [2.744, 7.058, 5.006], [5.855, 10.369, 8.526], [1.112, 2.457, 5.377], [0.225, 8.273, 5.928], [1.793, 6.893, 7.694], [7.501, 6.996, 9.469], [8.204, 1.389, 8.858], [2.351, 6.286, 10.422], [3.166, 0.368, 9.421], [9.014, 6.007, 7.338], [5.817, 2.179, 6.429], [6.684, 1.362, 3.709], [4.761, 2.802, 1.606], [0.698, 5.269, 5.563], [6.325, 10.216, 5.737], [1.992, 1.406, 2.882], [1.468, 1.941, 8.245], [7.514, 6.51, 1.427], [6.35, 4.657, 2.839], [2.507, 0.135, 5.402], [0.909, 4.607, 8.895], [1.142, 3.965, 1.568], [8.688, 8.366, 4.326], [2.834, 3.113, 10.321], [1.613, 9.154, 0.197], [5.087, 2.365, 9.371], [7.262, 0.818, 1.159], [8.144, 9.016, 7.567], [5.06, 5.097, 0.05], [6.893, 9.424, 2.398], [8.101, 4.612, 5.206], [4.722, 10.518, 3.755], [5.616, 7.793, 7.213], [5.007, 4.809, 5.364], [5.791, 7.204, 4.122], [6.689, 4.295, 7.734], [9.348, 2.763, 3.417], [7.252, 3.281, 0.197], [4.639, 0.109, 1.119], [4.409, 5.532, 7.75]], "Zn": [[4.683, 3.825, 3.434], [9.188, 10.134, 8.85], [0.729, 3.154, 10.191], [8.584, 7.13, 2.916], [3.074, 7.913, 0.515], [6.686, 5.574, 4.547], [4.848, 9.882, 10.071], [2.976, 4.764, 0.825], [4.529, 6.709, 5.927], [6.466, 1.605, 8.145], [0.503, 8.679, 1.697], [6.686, 8.901, 4.303], [9.968, 4.175, 4.639], [2.744, 5.395, 8.654], [2.949, 9.625, 3.796], [0.597, 6.579, 9.382], [8.566, 1.155, 4.261]]}}, "structure_relaxed_by_dft": {"cubic_cell_side_angstrom": 10.629, "positions_angstrom": {"Al": [[5.386, 1.137, 4.97], [8.687, 7.086, 0.153], [2.721, 6.753, 3.233], [8.425, 9.959, 1.57], [8.625, 7.406, 8.145], [3.221, 2.162, 8.793], [2.467, 1.711, 4.556]], "Ge": [[6.398, 9.318, 7.225], [0.231, 5.399, 1.757], [5.471, 3.372, 0.097], [5.876, 0.284, 2.369], [8.277, 4.448, 6.944], [8.299, 1.64, 10.551], [1.248, 6.891, 6.049], [5.051, 3.864, 6.855], [1.457, 10.518, 9.752], [10.154, 9.274, 4.55]], "In": [[8.085, 3.958, 2.053], [5.564, 6.499, 9.099], [0.931, 3.686, 7.039], [3.116, 1.535, 1.149], [0.045, 1.649, 2.193], [0.863, 0.607, 6.643], [5.478, 6.638, 1.941]], "O": [[3.464, 3.163, 7.331], [0.955, 9.217, 3.477], [9.585, 2.695, 0.621], [9.768, 7.85, 9.398], [3.526, 8.102, 2.458], [9.239, 8.332, 1.39], [9.777, 0.131, 5.477], [9.492, 3.209, 6.947], [9.533, 5.331, 2.952], [1.119, 1.149, 0.343], [4.081, 2.327, 4.471], [3.667, 5.402, 2.601], [1.139, 6.745, 2.422], [9.952, 5.797, 0.324], [9.446, 0.021, 2.858], [9.225, 10.62, 0.081], [4.934, 7.926, 10.537], [0.445, 10.114, 8.38], [2.737, 7.076, 4.993], [5.848, 10.346, 8.505], [1.09, 2.462, 5.348], [0.214, 8.291, 5.912], [1.797, 6.905, 7.687], [7.495, 6.962, 9.43], [8.199, 1.376, 8.822], [2.336, 6.27, 10.419], [3.159, 0.362, 9.379], [9.007, 5.996, 7.285], [5.803, 2.187, 6.408], [6.668, 1.371, 3.696], [4.755, 2.771, 1.604], [0.72, 5.268, 5.545], [6.297, 10.203, 5.715], [1.988, 1.385, 2.884], [1.438, 1.937, 8.245], [7.5, 6.478, 1.417], [6.325, 4.65, 2.826], [2.504, 0.145, 5.416], [0.906, 4.607, 8.875], [1.146, 3.936, 1.591], [8.653, 8.343, 4.321], [2.83, 3.099, 10.297], [1.613, 9.111, 0.183], [5.067, 2.365, 9.324], [7.253, 0.818, 1.164], [8.124, 8.99, 7.527], [5.045, 5.09, 0.057], [6.862, 9.389, 2.373], [8.069, 4.551, 5.196], [4.699, 10.506, 3.736], [5.6, 7.762, 7.188], [4.983, 4.81, 5.352], [5.783, 7.185, 4.112], [6.673, 4.302, 7.731], [9.32, 2.75, 3.399], [7.236, 3.268, 0.185], [4.618, 0.095, 1.1], [4.385, 5.491, 7.747]], "Zn": [[4.666, 3.82, 3.432], [9.163, 10.079, 8.841], [0.714, 3.134, 10.147], [8.57, 7.1, 2.916], [3.085, 7.899, 0.506], [6.673, 5.547, 4.542], [4.835, 9.851, 10.031], [2.968, 4.737, 0.836], [4.519, 6.716, 5.887], [6.464, 1.609, 8.113], [0.512, 8.653, 1.691], [6.671, 8.883, 4.284], [9.956, 4.153, 4.636], [2.733, 5.391, 8.661], [2.937, 9.608, 3.792], [0.6, 6.584, 9.365], [8.532, 1.174, 4.283]]}}, "run_times": ["melt and quench on the learned potential PET-MAD-S 1.6 (with VASP's single points, to correct its pressure), 6 runs (99 to 104 atoms): 2,093 to 5,571 s each on 16 vCPUs (AMD EPYC, Intel Xeon).", "r²SCAN+rVV10 relaxation in VASP, 6 runs (99 to 104 atoms): 675 to 2,714 s each on 16 vCPUs (AMD EPYC, Intel Xeon).", "r²SCAN response to a field in VASP, 4 runs (99 to 104 atoms): 1,476 to 3,103 s each on 16 vCPUs (AMD EPYC, Intel Xeon).", "r²SCAN+rVV10 force constants in VASP, 4 runs (99 to 104 atoms): 1,589 to 1,900 s each on 16 vCPUs (AMD EPYC, Intel Xeon).", "r²SCAN+rVV10 elastic constants in VASP, 6 runs (99 to 104 atoms): 2,066 to 5,573 s each on 16 vCPUs (AMD EPYC, Intel Xeon).", "HSE06 levels in VASP, 4 runs (99 to 104 atoms): 231 to 422 s each on 16 vCPUs (AMD EPYC).", "r²SCAN optical spectrum in VASP, 4 runs (99 to 104 atoms): 1,080 to 2,707 s each on 16 vCPUs (AMD EPYC, Intel Xeon)."]}